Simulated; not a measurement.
{"formula": "Y2Ni3", "space_group": "Fdd2", "property": "relaxed structure and formation energy", "method": {"name": "r²SCAN", "program": "dft", "known_error": "On alloys and other crystals with few anions or none in our tests, it missed measured formation enthalpies by 0.05 eV per atom and volumes by 1.5% on average. Its competing phases and elements may have used any of our builds. Put on one zero, their energies agreed within 0.13 meV per atom in nine of ten, but about one magnetic run in fifty ended in another state."}, "notes": ["A learned potential took the relaxation's first steps, and DFT finished it. No distortion of lower symmetry was looked for, except any that an order of spins or orbitals brings, so the crystal may be unstable against one.", "The hull is built from a list of measured and predicted phases of these elements, in the same method. Most of those were relaxed by a learned potential and then loosely by DFT, which in a few left the potential's cell as it was.", "In our tests the cohesive energies of 22 transition metals missed by 0.4 eV per atom on average, and a compound carries its elements' errors in proportion.", "The states at the Fermi level are averaged over about 0.1 eV.", "A label such as Ni1 counts that element's sites, in the structure's order.", "The formation energy is relative to hcp Y (ferromagnetic in r²SCAN, unlike the real metal; the moments lower that metal by about 40 meV per Y atom) and ferromagnetic fcc Ni."], "values": {"formation_energy_eV_per_atom": -0.34, "energy_above_hull_meV_per_atom": 32, "cohesive_energy_eV_per_atom": 4.78, "band_gap_eV": 0.0, "states_at_fermi_level_per_eV_per_atom": 0.65, "unenhanced_sommerfeld_coefficient_mJ_per_K2_per_mol_of_atoms": 1.53, "density_g_per_cm3": 6.77, "volume_Å3_per_atom": 17.35, "magnetic_order": "none", "dimensions_of_bonding": 3, "is_polar": true, "nearest_neighbours_Å": {"Ni–Ni": 2.4, "Y–Ni": 2.81}, "neighbours": {"Y": "10 Ni at 2.81 to 3.37 Å and 5 Y (2 at 3.30, 1 at 3.35 and 2 at 3.45 Å)", "Ni1": "4 Ni (2 at 2.40 and 2 at 2.42 Å) and 8 Y at 3.00 to 3.37 Å [icosahedron]", "Ni2": "4 Ni (1 at 2.40, 1 at 2.42 and 2 at 2.57 Å) and 6 Y at 2.81 to 3.06 Å"}, "lowest_mixture_of_other_formulas": [{"formula": "Y15Ni32", "space_group": "F-43m", "share_of_atoms": 0.553, "formation_energy_eV_per_atom": -0.371, "structure_is_from": "the Materials Project"}, {"formula": "YNi", "space_group": "Pnma", "share_of_atoms": 0.447, "formation_energy_eV_per_atom": -0.374, "structure_is_from": "the Materials Project"}], "energy_above_that_mixture_meV_per_atom": 32}, "structure": {"cell": {"a": 8.835, "b": 15.032, "c": 5.227}, "sites": [["Y", "16b", 0.0794, 0.2018, 0], ["Ni", "8a", 0, 0, 0.2442], ["Ni", "16b", 0.0756, 0.1262, 0.4953]], "relaxed_in": "r²SCAN", "before_relaxation": {"source": "a calculated one from the Alexandria database", "space_group": "Fdd2", "cell": {"a": 8.974, "b": 14.999, "c": 5.27}, "sites": [["Y", "16b", 0.0797, 0.2016, 0], ["Ni", "8a", 0, 0, 0.2341], ["Ni", "16b", 0.075, 0.1259, 0.4967]]}}, "notes_on_the_results": {"notes": ["Another structure of this formula, one built by analogy with a form of La₂Ni₃, in space group Cmce, lies 19 meV per atom below the crystal. That structure has a formation energy of −0.359 eV per atom and 17.3 Å³ per atom, and is listed with 10 atoms in its primitive cell. On its own mesh of k-points, that structure's gap is zero in r²SCAN.", "No lower state came from starting with parallel or opposed spins."]}, "run_times": {"relaxation_and_ground_state": ["The learned potential PET-OMat, first guess at the structure, which DFT may not use (10 atoms): 9 s on 4 vCPUs (AMD EPYC).", "r²SCAN single point, 6 runs (10 atoms): from 30 s (192 k-points, light settings) to 71 s (192 k-points, spin-polarised, light settings) on 4 vCPUs (Intel Xeon), summing to 5.8 min.", "r²SCAN single point, 5 runs (spin-polarised, light settings): from 20 s (10 atoms, 192 k-points) to 87 s (20 atoms, 96 k-points) on 16 vCPUs (Intel Xeon), summing to 4.5 min.", "r²SCAN relaxation (10 atoms, 240 k-points, 6 steps): 22 s on 16 vCPUs (Intel Xeon).", "r²SCAN single point with band energies (10 atoms, 288 k-points, bands at 229 k-points): 39 s on 16 vCPUs (Intel Xeon).", "Together these used 1.9 vCPU-hours."]}}